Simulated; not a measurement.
{"material": "Fm-3m TiC(100) on I4₁md NbAs(001)", "family": "joints between two conductors", "design": {"substrate": "NbAs", "film": "TiC", "fit": 1}, "method": "One abrupt interface between two stoichiometric slabs in vacuum, at 0 K, with the film strained to the substrate. Indices are on the axes of each space group's standard setting. Each crystal was relaxed beforehand in r²SCAN+rVV10 in VASP. The learned potential PET-MAD ranked its faces and endings, and with D3 chose the arrangement, and but for magnetic metals and some other magnets set the film's thinning and inner displacements and each slab's far face, which DFT holds as they are. On earlier builds of our DFT code (PAW, 480 eV, dipole correction), r²SCAN+rVV10 first relaxed up to 6 Å on each side of the interface, and the same atoms of each slab alone, for up to three pairs of endings. The reported pair is the one that then had the highest work of separation less the cost of its two cuts, which is the potential's. The (001) of NbAs is cut with its metal outermost. Wherever its bare slab's outer plane isn't yet wholly of As, the method starts that slab again with its outer bilayer slid and turned over, so that each Nb lies over an atom of As in the next bilayer, and each As over one of Nb. The film is then joined to the substrate again. PET-MAD, with D3, tries 48 placings of the two relaxed slabs as rigid bodies, and r²SCAN+rVV10 relaxes the best. That cell ends 0.69 J/m² above the first, so the first is reported. In the reported joined cell, NbAs's outer plane is still wholly of Nb. The other bare slab is the search's own, and may not be its lowest.", "check_against_measurements": {"summary": "The works were compared with published values for 30 pairs. The 6 pairs of solid elements, whose values rest on estimated surface energies, were 0.27 J/m² off (root mean square), but the 24 of a metal on a carbide, nitride or boride, mostly measured as liquid drops and then raised by 28% (the median by which the solid metals' calculated surface energies exceed their liquids' measured surface tensions), were 1.3 J/m² too high on average, and their differences hardly beat predicting none (1.15 against 1.26 J/m²). The work functions of 41 faces, nearly all of elements, were 0.31 eV off, and 0.11 eV too low on average. Works between other compounds, and the distance, are unchecked. About a fifth of the library was added after this comparison: most of its magnets, ordered alloys and semimetals, every crystal of over 24 atoms, and those with Pr, Nd or a noble gas.", "properties": {"work of separation": {"bar": "missed, with an error in a change of 1.18 J/m², against a bar of 0.45 and 1.44 for predicting no change", "least_change_taken_as_resolved": "1.45 J/m²"}, "contact potential": {"bar": "missed, with an error in a change of 0.41 eV, against a bar of 0.30 and 0.82 for predicting no change", "least_change_taken_as_resolved": "0.45 eV"}}}, "warnings": ["Nothing tests how far the two crystals would react in time, or whether this interface could be grown. Other faces, endings or oxygen contents can give very different values."], "caution": "Some of these results are doubtful; see the notes after them.", "substrate": {"formula": "NbAs", "space_group": "I4_1md", "lattice_lengths_A": [3.454, 3.454, 11.718], "face": "(001)", "cells_in_the_ending": 1, "outer_planes_before_relaxing": "Nb, As at 1.0 Å, Nb at 2.9 Å", "on_the_relaxed_bare_face": "each element's outermost atom lies at a depth of 0.0 Å for As and 1.0 Å for Nb", "bare_work_function_eV": 4.43}, "film": {"formula": "TiC", "space_group": "Fm-3m", "lattice_lengths_A": [4.326, 4.326, 4.326], "face": "(100)", "cells_in_the_ending": 1, "outer_planes_before_relaxing": "TiC, TiC at 2.2 Å", "on_the_relaxed_bare_face": "each element's outermost atom lies at a depth of 0.0 Å for C and 0.1 Å for Ti", "note": "The lattice lengths are the unstrained crystal's, and the bare levels the strained film's.", "bare_work_function_eV": 4.62}, "fit": "5 cells of TiC(100) on 4 of NbAs(001), with [031] along [010], in 47.7 Å² and 92 atoms; the film is strained by +1.0% and +1.0% in the plane and −0.3% along its normal", "values": {"work_of_separation_J_per_m2": 1.58, "shortest_distance_across_A": 2.12, "contact_potential_eV": 0.2}, "standard_errors": {}, "definitions": {"work_of_separation_J_per_m2": "The energy to part the interface into two relaxed slabs, with the film still strained.", "shortest_distance_across_A": "The shortest distance between an atom of the substrate and one of the film.", "contact_potential_eV": "The film's work function less the substrate's, on the bare faces that join."}, "search": ["the learned potential PET-MAD, with D3's dispersion, relaxed 32 placings, and has a work of separation of 3.98 J/m² for this one, against its own bare slabs", "NbAs ends, before relaxing and in one cell of its face, in Nb, As at 1.0 Å, Nb at 2.9 Å", "TiC ends, before relaxing and in one cell of its face, in TiC, TiC at 2.2 Å"], "other_endings": [], "bonding": "shortest distance across 2.12 Å (C–Nb, the film's atom first); contacts within 1.17 times their covalent radii and 0.7 Å of both atoms' shortest: C–Nb 14.7 per nm² at 2.12–2.73 Å, Ti–Nb 10.5 per nm² at 2.55–3.01 Å", "structure": {"cell_A": [[6.907, 0.0, 0.0], [0.0, 6.907, 0.0], [0.0, 0.0, 35.84]], "symbols": "As Nb As Nb As Nb As Nb As Nb As Nb As Nb As Nb As Nb As Nb As Nb As Nb As Nb As Nb As Nb As Nb Ti C Ti C Ti C Ti C Ti C Ti C Ti C Ti C Ti C Ti C Ti C Ti C Ti C Ti C Ti C Ti C Ti C Ti C Ti C Ti C Ti C Ti C Ti C Ti C Ti C Ti C Ti C Ti C Ti C Ti C", "substrate_atoms": 32, "positions_from_the_learned_potential_A": [[1.72, 1.72, 6.61], [0.0, 6.9, 7.54], [0.0, 1.72, 9.54], [1.73, 6.9, 10.51], [0.0, 6.9, 12.46], [1.73, 1.72, 13.44], [1.77, 3.48, 15.39], [3.35, 1.66, 16.28], [1.72, 5.17, 6.61], [0.0, 3.45, 7.54], [0.0, 5.17, 9.54], [1.73, 3.45, 10.51], [0.0, 3.45, 12.47], [1.73, 5.17, 13.42], [1.68, 6.87, 15.37], [3.63, 5.26, 16.26], [5.18, 1.72, 6.61], [3.45, 6.9, 7.54], [3.45, 1.72, 9.54], [5.18, 6.9, 10.51], [3.45, 6.9, 12.46], [5.17, 1.73, 13.4], [5.17, 3.41, 15.36], [6.86, 1.74, 16.3], [5.18, 5.17, 6.61], [3.45, 3.45, 7.54], [3.45, 5.17, 9.54], [5.18, 3.45, 10.51], [3.45, 3.45, 12.46], [5.18, 5.18, 13.42], [5.25, 0.04, 15.34], [0.03, 5.13, 16.36], [2.3, 2.86, 29.13], [2.99, 4.93, 29.23], [2.99, 4.93, 27.05], [2.3, 2.86, 27.07], [2.3, 2.86, 24.92], [2.99, 4.93, 24.92], [2.99, 4.93, 22.78], [2.31, 2.85, 22.76], [2.32, 2.81, 20.64], [2.98, 4.93, 20.64], [2.92, 4.87, 18.66], [2.36, 2.8, 18.42], [3.68, 0.09, 29.13], [4.37, 2.17, 29.23], [4.37, 2.17, 27.05], [3.68, 0.09, 27.07], [3.68, 0.1, 24.92], [4.37, 2.16, 24.92], [4.38, 2.17, 22.77], [3.68, 0.1, 22.75], [3.68, 0.1, 20.64], [4.39, 2.17, 20.61], [4.43, 2.27, 18.59], [3.64, 0.09, 18.14], [6.44, 1.47, 29.13], [0.23, 3.55, 29.23], [0.23, 3.55, 27.05], [6.44, 1.47, 27.07], [6.44, 1.48, 24.92], [0.23, 3.55, 24.92], [0.23, 3.55, 22.78], [6.45, 1.47, 22.76], [6.45, 1.48, 20.63], [0.23, 3.54, 20.63], [0.26, 3.54, 18.64], [6.49, 1.51, 18.37], [0.92, 5.62, 29.13], [1.61, 0.78, 29.23], [1.61, 0.79, 27.05], [0.92, 5.62, 27.07], [0.92, 5.62, 24.92], [1.61, 0.78, 24.92], [1.61, 0.78, 22.77], [0.92, 5.62, 22.76], [0.89, 5.63, 20.62], [1.62, 0.76, 20.59], [1.63, 0.73, 18.53], [0.86, 5.57, 18.41], [5.06, 4.24, 29.13], [5.75, 6.31, 29.23], [5.75, 6.31, 27.05], [5.06, 4.24, 27.07], [5.06, 4.24, 24.92], [5.76, 6.31, 24.92], [5.76, 6.32, 22.77], [5.06, 4.24, 22.75], [5.07, 4.28, 20.65], [5.73, 6.33, 20.59], [5.69, 6.36, 18.52], [5.06, 4.33, 18.33]], "relaxed_positions_A": [[1.72, 1.72, 6.61], [0.0, 6.9, 7.54], [0.0, 1.72, 9.54], [1.73, 6.9, 10.51], [0.01, 6.9, 12.46], [1.73, 1.73, 13.46], [1.78, 3.5, 15.43], [3.37, 1.63, 16.33], [1.72, 5.17, 6.61], [0.0, 3.45, 7.54], [0.0, 5.17, 9.54], [1.73, 3.45, 10.51], [0.01, 3.45, 12.47], [1.73, 5.18, 13.43], [1.66, 6.87, 15.42], [3.65, 5.28, 16.31], [5.18, 1.72, 6.61], [3.45, 6.9, 7.54], [3.45, 1.72, 9.54], [5.18, 6.9, 10.51], [3.45, 6.9, 12.46], [5.18, 1.72, 13.4], [5.15, 3.39, 15.39], [6.88, 1.76, 16.38], [5.18, 5.17, 6.61], [3.45, 3.45, 7.54], [3.45, 5.17, 9.54], [5.18, 3.45, 10.51], [3.45, 3.45, 12.46], [5.19, 5.17, 13.43], [5.28, 0.04, 15.37], [-0.01, 5.1, 16.41], [2.3, 2.87, 29.23], [2.99, 4.94, 29.33], [2.99, 4.94, 27.15], [2.3, 2.87, 27.17], [2.3, 2.87, 25.02], [2.99, 4.94, 25.02], [2.98, 4.94, 22.89], [2.31, 2.86, 22.85], [2.33, 2.83, 20.75], [3.0, 4.95, 20.72], [2.9, 4.88, 18.71], [2.37, 2.8, 18.51], [3.68, 0.1, 29.23], [4.37, 2.18, 29.33], [4.37, 2.18, 27.15], [3.68, 0.1, 27.17], [3.68, 0.11, 25.02], [4.38, 2.18, 25.02], [4.38, 2.18, 22.88], [3.68, 0.11, 22.84], [3.69, 0.11, 20.76], [4.39, 2.18, 20.7], [4.44, 2.28, 18.64], [3.63, 0.1, 18.21], [6.45, 1.48, 29.23], [0.23, 3.56, 29.33], [0.23, 3.56, 27.15], [6.45, 1.48, 27.17], [6.45, 1.49, 25.02], [0.23, 3.56, 25.02], [0.23, 3.56, 22.89], [6.45, 1.48, 22.86], [6.45, 1.49, 20.75], [0.22, 3.55, 20.73], [0.27, 3.55, 18.74], [6.49, 1.54, 18.45], [0.92, 5.63, 29.23], [1.61, 0.8, 29.33], [1.61, 0.8, 27.15], [0.92, 5.63, 27.17], [0.92, 5.63, 25.02], [1.61, 0.79, 25.02], [1.61, 0.79, 22.88], [0.92, 5.63, 22.86], [0.89, 5.65, 20.73], [1.62, 0.78, 20.69], [1.63, 0.74, 18.61], [0.87, 5.56, 18.51], [5.06, 4.25, 29.23], [5.76, 6.32, 29.33], [5.75, 6.32, 27.15], [5.06, 4.25, 27.17], [5.06, 4.25, 25.02], [5.76, 6.32, 25.02], [5.76, 6.33, 22.88], [5.07, 4.26, 22.85], [5.06, 4.28, 20.78], [5.73, 6.34, 20.68], [5.69, 6.37, 18.6], [5.08, 4.36, 18.31]], "largest_force_eV_per_A": 0.023}, "notes_on_the_results": {"warnings": ["Alone, the slab of NbAs has rearranged, moving an atom of Nb by 2.1 Å. Its bare levels are that slab's, and the work is measured against it.", "The new slab is one more start, and not a search of the face's reconstructions, and the second joined cell is one more placing. A lower joined cell would have a higher work, and could have another line-up and dipole. The comparison with measurements had each search's own bare slabs and joined cell, so it doesn't test a work that is found this way."]}, "run_times": ["structure search with the learned potential PET-MAD and D3 (92 atoms): 110 s on 16 vCPUs (AMD EPYC).", "r²SCAN+rVV10 relaxation of a slab in our DFT code, 3 runs (32 to 92 atoms): 21 to 79 s each on 16 vCPUs (AMD EPYC).", "r²SCAN+rVV10 single point of a slab in our DFT code, 3 runs (32 to 92 atoms): 24 to 178 s each on 16 vCPUs (AMD EPYC).", "r²SCAN+rVV10 single point of a slab in our DFT code, 2 runs (92 atoms): 131 to 158 s each on 16 vCPUs (AMD EPYC).", "r²SCAN+rVV10 single point of a slab in our DFT code, 3 runs (32 to 60 atoms): 21 to 63 s each on 8 vCPUs (AMD EPYC, Intel Xeon).", "r²SCAN+rVV10 relaxation of a slab in our DFT code, 2 runs (32 to 92 atoms): 22 to 166 s each on 8 vCPUs (AMD EPYC).", "search of a film's placings with the learned potential PET-MAD and D3 (92 atoms): 47 s on 16 vCPUs (Intel Xeon)."]}